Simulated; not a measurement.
{"formula": "SrAgGaSn2", "space_group": "I-4m2", "property": "optical response and colour of a metal", "method": {"name": "r²SCAN", "program": "dft", "known_error": "In our tests on 21 metals, its reflectance near 633 nm missed the measured one by 4 percentage points in the median, but by 19 to 28 in copper, TiN and AuAl₂, and in an earlier test by 38 in VN."}, "notes": ["The spectrum is that of independent particles, without local fields or spin–orbit coupling. The free electrons' damping isn't calculated, but taken as 0.1 eV. The transitions between bands are smeared by 0.1 eV, and their lifetimes, which would smooth peaks and dips, are left out.", "A reflectance is a flat surface's at normal incidence, and the colour is that of its mirror reflection in daylight. They and ε are means over polarisations. The film is free-standing and has that mean ε, and the sunlight is AM1.5G. The sphere is far smaller than the wavelength, and a value for a range is a mean over photon energy.", "r²SCAN puts the filled d bands of Ag too high, so any transitions from them begin too low, in a true metal by some tenths of an eV.", "The lowest plasmon is taken as the first energy at which ε₁ rises through zero with an ε₂ under 2, or under 5 if that zero is sharp. The strongest peak of energy loss can lie far higher. Over 8 eV ε₁ often grazes zero, so the plasmon can be many eV wide, and another zero could have counted. Its energy hasn't been tested against measurement.", "The remaining notes are on the crystal's structure and ground state.", "r²SCAN puts grey tin, the reference for Sn, about 0.1 eV per atom too far below white tin, the metal (against the real difference in Mehl et al., arXiv:2010.07168). So a metal's formation energy can be about 0.1 eV too high for each Sn atom, as our fit to measured intermetallics also finds, with a wide scatter. That changes its energy above the hull only where elemental Sn is a competing phase."], "values": {"unscreened_plasma_energy_of_free_electrons_eV": 3.39, "least_unscreened_plasma_energy_over_polarisations_eV": 2.95, "polarisation_of_plasmon_and_onset": "across c", "lowest_plasmon_eV": 11.85, "interband_onset_eV": null, "reflectance_percent": {"450 nm": 56, "550 nm": 58, "633 nm": 55, "650 nm": 55}, "permittivity_at_633_nm": {"ε1": 2.2, "ε2": 24}, "interband_ε2": {"0.5 eV": 71, "0.75 eV": 32, "1 eV": 19, "1.25 eV": 21, "1.5 eV": 26, "2 eV": 23, "3 eV": 17, "5 eV": 4.7}, "colour_CIELAB": {"L*": 80, "a*": -3, "b*": 1, "C*": 3}, "sunlight_absorbed_by_an_opaque_piece_percent": 42, "daylight_through_a_10_nm_film_percent": 18, "width_of_hyperbolic_range_eV": 0.0, "absorption_of_a_small_sphere_in_water_um2_per_um3": {"400 to 700 nm": 13, "700 to 1350 nm": 5.4}, "mean_interband_ε2_from_800_to_2500_nm": 30}, "structure": {"cell": {"a": 4.796, "c": 11.382}, "sites": [["Sr", "2a", 0, 0, 0], ["Ag", "2c", 0, 0.5, 0.25], ["Ga", "2d", 0, 0.5, 0.75], ["Sn", "4e", 0, 0, 0.3762]], "relaxed_in": "r²SCAN", "starting_structure": "a calculated one from the Alexandria database"}, "ground_state": {"method": "r²SCAN", "program": "dft", "energy_above_hull_meV_per_atom": 62, "magnetic_order": "none"}, "notes_on_the_results": {"notes": ["The free electrons' plasma energy is 3.39 eV (3.6 across c and 2.9 along c). The plasmon is given for light polarised across c, where the crystal conducts best. That polarisation's ε₁ first rises through zero at 1.21 eV, but with an ε₂ of 14 that is too damped to count as a plasmon. The lowest zero that is sharp, or has little loss, is the plasmon at 11.85 eV.", "Up to 8 eV, the mean ε₂ of the transitions between bands has a local peak of 28 at 1.6 eV. For light polarised across c, the ε₂ of the transitions between bands is already over 1 at 0.3 eV, the lowest energy that is looked at, so no onset is given. A clear window, in which it stays under 1 just above the plasmon, is looked for only where the plasmon lies under 5 eV.", "At 633 nm, by axis, ε is 3.7 + 22i across c and −0.67 + 27i along c. Depending on the polarisation, it reflects 53% across c and 59% along c, a contrast of 6 points.", "Between 0.5 and 5 eV, a small sphere of it in water absorbs with its most prominent peak at 1.17 eV, where its cross-section for each volume is 6.8 μm² per μm³ and ε is −2.7 + 14i for the polarisation that absorbs most. By 5 eV that cross-section has risen further, to 112. The sphere's plasmon needs ε₁ near −3.5 and a small ε₂.", "From 0.57 eV to 1.21 eV, ε₁ is negative for one polarisation and positive for another, and that is the widest of several such stretches. But to count as hyperbolic it has to be larger in size than ε₂ in both, and no such range is 0.05 eV wide. Within that stretch it comes nearest at 1.00 eV, where ε is −15 + 18i across c and 22 + 25i along c."]}, "run_times": {"this_property": ["r²SCAN single point with independent-particle optics (5 atoms, 512 k-points, 78 bands, k·p interpolation between the k-points): 50 s on 4 vCPUs (AMD EPYC)."]}}